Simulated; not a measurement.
{"formula": "NbV3O8", "space_group": "Cm", "property": "effective masses", "method": {"name": "r²SCAN+U without spin–orbit coupling or phonons, as the bare bands' conductivity masses, averaged over each edge's carriers at 300 K", "program": "The DFT code and BoltzTraP2 26.3.1"}, "notes": ["A carrier's mass is the harmonic mean over directions.", "The distance to the next band is the least at one k-point, among the states within 0.1 eV of the edge.", "The masses are averaged over magnetic domains.", "The moments are held in their order, which a real crystal may have lost at 300 K. Another order, even of nearly the same energy, can halve or double a heavy mass.", "Values are capped at 50 mₑ. A heavier mass is only rough, and the interpolation's noise can make it far too light.", "These masses can depend strongly on the U, and with the same U two codes differed by a quarter in one of our tests. Real carriers in such a crystal may hop as small polarons, which are left out.", "The remaining notes are on the crystal's structure and ground state.", "In our tests on oxides, the gap in r²SCAN with a U missed measured ones by 0.5 eV on average, and was about as often too wide as too narrow.", "r²SCAN+U can choose the wrong magnetic order, or give one to a crystal that really has none."], "caution": "Some of these results are doubtful; see the notes after them.", "values": {"electron_mass_mₑ": 17, "electron_masses_by_direction_mₑ": {"at 26° from c": 9.1, "at 26° from the normal to the bc plane": 18, "along b": "over 50"}, "electron_density_of_states_mass_mₑ": 13, "effective_density_of_conduction_states_at_300_K_per_cm3": 1.2e+21, "distance_to_the_next_conduction_band_of_its_spin_eV": 0.16, "hole_mass_mₑ": 28, "hole_masses_by_direction_mₑ": {"at 24° from the normal to the ab plane": 19, "at 24° from a": 30, "along b": 47}, "hole_density_of_states_mass_mₑ": 15, "effective_density_of_valence_states_at_300_K_per_cm3": 1.4e+21, "distance_to_the_next_valence_band_of_its_spin_eV": 0.09}, "structure": {"cell": {"a": 12.188, "b": 3.794, "c": 6.592, "beta": 106.46}, "sites": [["Nb", "2a", 0, 0, 0], ["V", "2a", 0.0996, 0, 0.5806], ["V", "2a", 0.2955, 0, 0.9723], ["V", "2a", 0.396, 0, 0.5442], ["O", "2a", 0.0636, 0, 0.2815], ["O", "2a", 0.1351, 0, 0.9065], ["O", "2a", 0.2496, 0, 0.6453], ["O", "2a", 0.3329, 0, 0.2887], ["O", "2a", 0.4617, 0, 0.9358], ["O", "2a", 0.5567, 0, 0.571], ["O", "2a", 0.8342, 0, 0.9838], ["O", "2a", 0.937, 0, 0.6281]], "relaxed_in": "r²SCAN+U (U = 1 eV on V)", "starting_structure": "a calculated one from the Materials Project"}, "ground_state": {"method": "r²SCAN+U", "program": "dft", "energy_above_hull_meV_per_atom": 27, "magnetic_order": "antiferromagnetic"}, "notes_on_the_results": {"notes": ["Electrons: 9.06 mₑ at 26° from c, 18.4 at 26° from the normal to the bc plane and 140 along b, with a harmonic mean of 17.5. Their density-of-states mass, with all bands and valleys, is 13.2 mₑ. At the edge's own wavevector, the next band of its spin lies 0.43 eV higher. Among the states within 0.1 eV of the edge, that vertical distance falls to about 0.16 eV.", "The gap of these bands, 1.08 eV, is well under HSE06's, 2.22, but HSE06 can overstate the gaps of such compounds, so either may be the nearer.", "The magnetic cell is twice as large as the crystal's primitive cell. That folds the bands, so the next band can be the same one, brought from another wavevector."], "on_the_method": {"known_error": "We have no test on magnets or on bands as narrow as its electrons' and holes', whose masses depend strongly on the functional and the U, and whose real carriers often hop as small polarons."}}, "run_times": {"this_property": ["r²SCAN+U single point with band energies, 4 runs (24 atoms, 144 k-points, spin-polarised): from 1.9 min (bands at 100 k-points) to 7.2 min (bands at 320 k-points) on 16 vCPUs, summing to 17 min.", "BoltzTraP2, band interpolation and Boltzmann transport (24 atoms, 14 bands, 154 irreducible k-points): 5 s on 4 vCPUs (AMD EPYC).", "Together these used 4.6 vCPU-hours."]}}